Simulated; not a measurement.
{"formula": "Tl4Ba3O9", "space_group": "R3", "property": "Bader charges", "method": {"name": "r²SCAN, with Bader's analysis of the density", "program": "our DFT code", "known_error": "In our tests on over 100 crystals, our DFT code's and VASP's mean charges of an element differed by 0.01 e in the median, and by about 0.3 e at most, in perchlorates, where our DFT code's match a calculation with all the electrons."}, "notes": ["Sites are numbered by element in the order of the structure's list, and are given only where an element's atoms differ by 0.05 e or more.", "A Bader charge is not an oxidation state: in a salt it's usually smaller, and in an alloy it also counts how the atoms share the space.", "Our own script averages the atoms' charges, and gives any maximum of the density on a bond between two like atoms of a non-metal or metalloid to those atoms.", "The values leave out spin–orbit coupling."], "caution": "The crystal's structure or ground state is in some doubt; see the notes after the results.", "structure": {"cell": {"a": 6.081, "c": 25.462}, "sites": [["Tl", "3a", 0, 0, 0], ["Tl", "3a", 0, 0, 0.1227], ["Tl", "3a", 0, 0, 0.4409], ["Tl", "3a", 0, 0, 0.5644], ["Ba", "3a", 0, 0, 0.2723], ["Ba", "3a", 0, 0, 0.698], ["Ba", "3a", 0, 0, 0.8637], ["O", "9b", 0.0168, 0.5819, 0.7268], ["O", "9b", 0.0977, 0.3361, 0.6148], ["O", "9b", 0.1104, 0.7665, 0.1735]], "relaxed_in": "r²SCAN", "starting_structure": "a calculated one from the Alexandria database"}, "values": {"mean_charges_e": {"Tl": 1.53, "Ba": 1.58, "O": -1.21}, "charges_of_unlike_sites_e": {"Tl1": 1.55, "Tl2": 1.51, "Tl3": 1.49, "Tl4": 1.55, "O1": -1.17, "O2": -1.26, "O3": -1.19}, "mean_basin_volumes_Å3": {"Tl": 16.3, "Ba": 25.3, "O": 14.5}}, "ground_state": {"method": "r²SCAN", "program": "our DFT code", "energy_above_hull_meV_per_atom": 57, "magnetic_order": "none"}, "notes_on_the_results": {"notes": ["The remaining notes are on the crystal's structure and ground state.", "In r²SCAN, a gap as narrow as this crystal's is often half the real one, or less."]}, "run_times": {"this_property": ["Our DFT code, r²SCAN single point with Bader charges (16 atoms, 196 k-points): 14 s on 16 vCPUs (Intel Xeon)."]}}